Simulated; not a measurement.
{"formula": "Mg2V2O7", "space_group": "P-1", "property": "point defect", "of": {"defect": "Li on Mg's site", "site": ["Mg", "2i", 0.012, 0.2896, 0.084]}, "method": {"name": "r²SCAN supercell at one k-point, searched from several starting structures in PBEsol, relaxed in VASP, given its energies by single points in our DFT code, corrected for its size, and set against HSE06's band edges, with VASP's changes of energy in a larger supercell of 176 atoms", "program": "VASP 6.6.1 for the supercells' structures, with our DFT code for their energies, our DFT code for the band edges and the permittivity, and pydefect 0.10.1 for the correction", "known_error": "Twenty-four acceptors' levels were 0.26 eV from measured ones on average, and mostly too deep; formation energies were 0.5 eV off for Schottky and Frenkel pairs, nearly all in halides, and a like calculation of neutral oxygen vacancies was 0.8 eV off; those tests had no larger supercell, with which 21 acceptors' error fell from 0.22 to 0.16 eV. All those tests but the oxygen vacancies' had VASP's energies for the supercells, and not our DFT code's. The cells weren't relaxed again in our DFT code, which would usually change the energies only slightly."}, "notes": ["The remaining notes are on the crystal's structure and ground state.", "A real form can lie above another if it is made at high pressure or temperature. DFT can also misrank two forms, as r²SCAN puts rutile above anatase, and hcp Co above bcc.", "In our tests on thirteen oxides of pentavalent V, the gap in r²SCAN was from 13% narrower than the measured one to 30% wider, and more often wider."], "caution": "Some of these results are doubtful; see the notes after them.", "values": {"host_band_gap_eV": 4.32, "stable_charges": [3, 2, -1], "further_charges_may_be_stable": true, "transition_levels": [{"charges": "+3/+2", "above_valence_band_eV": 0.19, "below_conduction_band_eV": 4.12}, {"charges": "+2/-1", "above_valence_band_eV": 1.2, "below_conduction_band_eV": 3.12}], "formation_energy_with_fermi_level_at_valence_band_top_eV": {"+3": -0.58, "+2": -0.38, "+1": 0.85, "-1": 3.21}, "formation_energy_with_fermi_level_in_mid_gap_eV": 1.05, "growth_for_these_energies": {"favours_the_defect": "most", "chemical_potentials_from_elements_at_0_K_eV": {"Li": -3.34, "Mg": -5.33}, "in_equilibrium_with": ["O₂ gas at 1000 K and 1 bar", "solid MgV₂O₆ (structure by analogy)", "solid LiMgVO₄ from the Materials Project"]}, "unpaired_electrons": {"+3": 0, "+2": 1, "-1": 0}}, "structure": {"cell": {"a": 4.93, "b": 5.407, "c": 10.593, "alpha": 101.01, "beta": 102.38, "gamma": 98.56}, "sites": [["Mg", "2i", 0.012, 0.2896, 0.084], ["Mg", "2i", 0.0738, 0.2869, 0.5832], ["V", "2i", 0.3575, 0.2905, 0.8634], ["V", "2i", 0.4621, 0.1524, 0.3598], ["O", "2i", 0.1325, 0.4599, 0.7863], ["O", "2i", 0.1925, 0.0784, 0.933], ["O", "2i", 0.2095, 0.0543, 0.4379], ["O", "2i", 0.2642, 0.6147, 0.5402], ["O", "2i", 0.2929, 0.5813, 0.0449], ["O", "2i", 0.317, 0.2636, 0.2345], ["O", "2i", 0.3981, 0.1193, 0.7096]], "relaxed_in": "r²SCAN", "starting_structure": "a measured one from the Crystallography Open Database"}, "ground_state": {"method": "r²SCAN", "program": "our DFT code", "energy_above_hull_meV_per_atom": 9, "magnetic_order": "none"}, "notes_on_the_results": {"notes": ["Charges from +3 to −1 were calculated, in a supercell of 88 atoms whose images lie 10.5 Å apart. There, at one mean-value k-point, away from Γ, VASP relaxed 105 defect structures with PBEsol, and then, with r²SCAN, the best at each charge that the defect held. A relaxation stops, often at its first step in the second functional, once it is predicted to gain under 4 meV more in the first or 8 meV in the second, and that gain is counted. One that runs out of steps may have up to 50 meV left. The size correction (after Kumagai and Oba) uses a static permittivity of 7.6 to 18.7 by axis. Each of two sites of Mg had its own search through the charges. The numbers here are for the site Mg1, on which the defect costs least in r²SCAN, to within 0.05 eV, at a charge of +1.", "Aligned by the mean electrostatic potential, HSE06's valence-band top lies 0.70 eV below r²SCAN's, and its conduction-band bottom 0.55 eV above r²SCAN's, whose gap is 3.07 eV with the supercell's settings. Unless it is said below, a deep level stays put while those edges move, so its depth changes by that edge's shift.", "The formation energies and levels are from single points in our DFT code with r²SCAN, at the same k-point, on the structures that VASP relaxed: the perfect cell's and the defect's at charges of +3, +2, +1, 0 and −1, and also as the trapped hole distorts it. The elements' energies are our DFT code's too, as the chemical potentials are. The structures, the spins, the orbitals that decide which states count, the changes in the larger supercell and the relaxation that follows a capture are VASP's. So are r²SCAN's own gap and band edges above, and the energy by which the perfect crystal traps a carrier, which therefore compares only roughly with the energies here. Any other structure's energy is VASP's, plus the two codes' difference at the nearest of those charges.", "With r²SCAN, VASP also relaxed the states that are stable or nearly so in a larger supercell, of 176 atoms whose images lie 13.2 Å apart, and corrected them likewise. That changed their energies by +0.28 eV at +3, +0.09 eV at +2, +0.12 eV at +1, 0.00 eV at 0, +0.04 eV at 0 with the hole trapped and +0.02 eV at −1. The results include those changes, while the structures, the relaxation that follows a capture and any other state's energy are the first cell's. Counting from the valence-band top, the first cell alone gave (+3/+2) at 0.38 eV; (+2/+1) at 1.20 eV; (+1/−1) at 1.23 eV. A still larger cell might move (+3/+2) by up to as much again, either way.", "The level (+2/−1) takes more than one electron at once, but there the charge +1 lies 0.04 eV higher and 0 lies 0.03 eV higher with its hole self-trapped (and its self-interaction taken out), so near that a negative U isn't shown.", "At a charge of −1, it has 5 O at 1.91 to 2.19 Å, where Mg had 6 O at 1.99 to 2.21 Å (of which 1 O is now 2.49 Å away). At a charge of +2, with one unpaired electron and 85% of the atoms' spin on two O, it has 5 O at 1.93 to 2.11 Å, where Mg had 6 O at 1.99 to 2.21 Å (of which 1 O is now 2.66 Å away), and lies 0.5 Å off the site, and 2 O atoms have moved 1.3 Å off their sites, and two O have formed a bond of 1.32 Å. At a charge of +3, it has 4 O at 1.93 to 2.23 Å, where Mg had 6 O at 1.99 to 2.21 Å (of which 2 O are now 2.46 to 2.90 Å away), and one O atom has moved 2.0 Å off its site, and two O have formed a bond of 1.45 Å.", "The following capture's numbers are only for information, and aren't settled, since one of its two states is never stable. At a charge of 0 the defect can capture an electron from the conduction-band bottom, which frees 3.15 eV. The atoms then move, by 2.2 amu^½ Å in mass-weighted distance, and give 1.04 eV to phonons, so the emission peaks at 2.11 eV. Of that relaxation, 0.31 eV is the correction for the cell's size, mostly for the ions' polarisation beyond it. The motion and its forces are only those within the cell. By the forces that set off that motion, the phonons' mean energy is 70 meV, and so the Huang–Rhys factor is 15. That makes the band 0.63 eV wide at half its height in the cold, and 0.68 eV at 300 K. The two states' parabolas cross 1.1 eV up, which is the classical barrier to capture without light. Any error in HSE06's gap passes into these energies. This capture is at the level (0/−1), 1.17 eV above the valence-band top and 3.15 eV below the conduction-band bottom. That isn't among the levels above, since the state at a charge of 0 misses being stable by 0.03 eV where it comes nearest. In that state the hole traps itself. It is shared by two O, which close from 2.76 to 2.51 Å and hold 49% and 38% of its orbital. Stiff modes rule the phonons' mean energy, so the Huang–Rhys factor is a lower bound. The electron is taken from its band's edge, though by this method it first traps itself in this crystal, by 0.83 eV, which would lower the zero-phonon line by as much. In our tests in GaN, this method's emission peaks were 0.15 to 0.9 eV too low.", "At a charge of +3 at least one starting structure didn't settle, or rearranged the whole cell, and is left out. That near the valence-band top, and at so high a charge, (+3/+2) may not lie in the gap at all, given the error of the correction for the cell's size.", "The levels on the other site are only for information, and are from r²SCAN's energies in the first supercell, counted from HSE06's valence-band top. On Mg2 it costs 0.03 eV more in mid-gap, and has (+3/+2) at 0.18 eV; (+2/0) at 1.08 eV; (0/−1) at 1.19 eV.", "With the Fermi level at the valence-band top, the formation energy is 2.04 eV at a charge of 0. By these runs that charge is never stable.", "O₂ is taken as no richer than at 1000 K and 1 bar, and all else is at 0 K. With the Fermi level less than 0.19 eV above the valence-band top, or less than 1.11 eV below the conduction-band bottom, its energy is below zero, so it would form until it had pushed the Fermi level back.", "The level (+3/+2) lies inside r²SCAN's own valence band, and would leave the gap if it moved with that edge to HSE06's. By this method, the last hole at a charge of +3 is bound hardly more deeply, if at all, than one that traps itself in the perfect crystal, which gains 0.74 eV with its self-interaction avoided. So it may belong or pass to the host, and that charge may not be stable. This Li has no valence electron left to give once the defect's charge is −1, so at +3 the further holes are on the host's atoms. Only the nearest neighbours are listed, so longer bonds may be left out. An element's sites are numbered in the order in which the structure lists them. In such a compound of V, HSE06's gap may be too wide as well as too narrow, and the levels' depths err with it. The edges' error also passes into the formation energies of charged states, and of those with a shallow or localised carrier.", "The remaining notes are on the crystal's structure and ground state.", "The crystal lies 9 meV per atom above another structure of this formula, a measured one (COD 9009746) in space group P2_1/c."]}, "run_times": {"this_property": ["Our DFT code, r²SCAN single point, 8 runs: from 23 s (22 atoms, 40 k-points) to 3.6 min (88 atoms, 1 k-point, spin-polarised) on 4 vCPUs (Intel Xeon), summing to 12 min.", "Our DFT code, HSE06 single point with band energies (22 atoms, 24 k-points, bands at 5 k-points): 97 s on 16 vCPUs (AMD EPYC).", "Our DFT code, r²SCAN single point with band energies (22 atoms, 84 k-points, bands at 4 k-points): 7 s on 16 vCPUs (AMD EPYC).", "Our DFT code, r²SCAN DFPT Γ-point phonons, permittivity and Born charges with their ground state (22 atoms, 40 k-points, further k-points of its own for the field's response): 5 s on one H100 GPU.", "pydefect, finite-size charge corrections, 130 runs: 2 to 5 s each on 4 vCPUs (AMD EPYC), summing to 5.4 min.", "Our DFT code, r²SCAN single point with band energies (22 atoms, 84 k-points, bands at 14 k-points): 22 s on 4 vCPUs (Intel Xeon).", "Its runs, timed or not, include those on the perfect crystal, and any on an element, but not those behind its hull of competing phases."]}}